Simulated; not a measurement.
{"material": "IrSi on 4H-SiC(0001)", "family": "contacts to silicon carbide", "design": {"semiconductor": "4H-SiC", "face": "(0001)", "contact": "IrSi"}, "name": "IrSi on 4H-SiC(0001)", "semiconductor": "4H-SiC", "semiconductor_face": "(0001)", "contact": "IrSi", "contact_structure": "MnP type", "contact_space_group": "Pnma", "spin": "none, so any magnetic order is left out", "terminating_element": null, "segregated_element": null, "method": "Periodic cells of alternating semiconductor and contact, each with two interfaces and its own orientation of the contact, which takes the strain. The learned potential PET-MAD chose each cell's endings and arrangement. Our DFT code then relaxed all but the semiconductor's middle in r²SCAN (PAW, 480 eV). A barrier joins r²SCAN's Fermi level to the bulk's HSE06 band edges through the electrostatic potential in that middle, with spin–orbit coupling in the valence edge. It is the named face's, and the interface energy is the mean of that face's and the opposite one's. The interface energy is against the bulk semiconductor and the strained contact, whose strain energy is the learned potential's, at the chemical potentials given, which are in the middle of any range that is left free, and against the pure element for any added atoms. That with no reservoir has each cell at the potentials that favour it least, of those that the two crystals allow. A relaxation has settled once its forces are under 0.12 eV/Å and the next step promises under 0.03 eV, or once they are under 0.35 eV/Å and two steps have gained under 0.03 eV.", "check_against_measurements": {"summary": "This method failed its comparison with measurements on such contacts. Against 8 published barriers of cleanly laid or reacted contacts on bare 6H-SiC, it was 0.39 eV off (root mean square), and 0.18 eV too high on average. Seven more, on oxygen-covered 3C-SiC, were 0.71 eV too low. Over all 15, the difference between two contacts was 0.51 eV off, which is worse than the 0.41 eV of predicting none, and had the right sign in only 12 of 23 pairs that differ by 0.2 eV or more. Most compounds, and interface energies, are unchecked. The calculated gaps are 0.11 to 0.14 eV under the measured ones in Hara's thesis (Kyoto University). So these values are this method's, and aren't known to be a real contact's.", "properties": {}}, "notes": ["with one cell, the barrier is that of the arrangement found, and another search could give a different one", "on this polar face the barrier is rough, as the potential's slope in the semiconductor's middle is followed in a straight line to the face", "every interface is clean and at 0 K; the search lets the outer 3 to 4 Å of each crystal mix, which for a reactive metal can take up most or all of the contact, as that may be only 11 Å thick", "the search is short and can miss the lowest arrangement, and the barriers have no image lowering or band bending", "the k-mesh is shifted to leave out the zone's centre, so states at a band's very edge aren't sampled; a negative barrier means that the Fermi level lies in the band, and its size is rough", "VASP supplied the band edges' small steps from the k-mesh to the true extrema, and the spin–orbit shift", "the search could add or remove outer atoms, so the element that meets the contact needn't be the one that usually ends this face"], "caution": "Some of these results are doubtful; see the notes after them.", "electron_barrier_eV": 2.02, "hole_barrier_eV": 1.12, "hse06_band_gap_eV": 3.14, "interface_energy_J_per_m2": 1.56, "interface_energy_with_no_reservoir_J_per_m2": 1.56, "values_are": "means over the cells", "cells_without_a_result": 0, "barrier_standard_error_eV": 0.27, "barrier_standard_error_is": "from the 0.27 eV by which such a contact's cells usually scatter", "chemical_potentials_against_the_elements_eV": {"Si": -0.36, "C": -0.36, "Ir": -1.11}, "cells": [{"contact_face": "(010)", "contact_strains_percent": [-1.8, -3.9], "area_angstrom2": 32.8, "formula": "C36Ir16Si52", "electron_barrier_eV": 2.02, "hole_barrier_eV": 1.12, "interface_energy_J_per_m2": 1.56, "rough_electron_barrier_at_the_opposite_face_eV": 2.08, "k_mesh": [6, 4, 1], "largest_force_eV_per_angstrom": 0.059, "relaxation_settled": true, "thickest_mixed_layer_angstrom": 0.0, "contact_atoms": 32, "contact_atoms_over_3.6_angstrom_from_the_semiconductors": 24, "structure_from_the_learned_potential": {"lattice_angstrom": [[0.0, 5.327, 0.0], [-6.152, 0.0, 0.0], [1.552, 0.789, 36.799]], "species": ["Si", "Si", "Ir", "Ir", "Ir", "Ir", "Si", "Si", "C", "C", "C", "C", "Si", "Si", "Si", "Si", "C", "C", "C", "C", "Si", "Si", "Si", "Si", "C", "C", "C", "C", "Si", "Si", "Si", "Si", "C", "C", "C", "C", "Si", "Si", "Si", "Si", "C", "C", "C", "C", "Si", "Si", "Si", "Si", "C", "C", "C", "C", "Si", "Si", "Si", "Si", "C", "C", "C", "C", "Si", "Si", "Si", "Si", "C", "C", "C", "C", "Si", "Si", "Si", "Si", "C", "C", "C", "C", "Si", "Si", "Si", "Si", "Si", "Si", "Ir", "Ir", "Ir", "Ir", "Si", "Si", "Ir", "Si", "Ir", "Si", "Si", "Ir", "Si", "Ir", "Ir", "Si", "Ir", "Si", "Si", "Ir", "Si", "Ir"], "cartesian_positions_angstrom": [[-0.382, 4.108, -13.96], [-4.239, 1.44, -13.958], [-2.524, 3.216, -13.878], [-2.098, 0.553, -13.879], [-4.978, 3.041, -12.46], [-5.794, 0.377, -12.459], [-3.491, 4.957, -12.199], [-1.129, 2.293, -12.201], [-1.534, 2.631, -10.399], [-3.084, 5.295, -10.398], [-4.648, 2.694, -10.369], [-6.12, 0.03, -10.367], [-3.103, 1.772, -9.838], [-1.514, 4.436, -9.838], [-6.139, 1.775, -9.729], [-4.629, 4.437, -9.728], [-3.083, 1.769, -7.909], [-1.533, 4.433, -7.909], [-6.154, 1.778, -7.843], [-4.614, 4.443, -7.842], [-1.545, 0.881, -7.262], [-3.07, 3.545, -7.264], [-6.155, 3.554, -7.24], [-4.612, 0.892, -7.238], [-6.154, 3.555, -5.343], [-1.542, 0.884, -5.354], [-3.071, 3.548, -5.356], [-4.611, 0.891, -5.341], [-4.611, 4.439, -4.731], [-6.154, 1.776, -4.731], [-1.539, 4.439, -4.728], [-3.074, 1.776, -4.728], [-4.614, 4.44, -2.836], [-6.152, 1.776, -2.836], [-1.538, 4.44, -2.836], [-3.076, 1.776, -2.836], [-3.076, 5.327, -2.205], [-4.614, 2.664, -2.205], [0.0, 0.0, -2.205], [-1.538, 2.664, -2.205], [-3.076, 5.327, -0.312], [-4.614, 2.664, -0.312], [0.0, 0.0, -0.312], [-1.538, 2.664, -0.312], [-4.614, 4.44, 0.312], [-6.152, 1.776, 0.312], [-1.538, 4.44, 0.312], [-3.076, 1.776, 0.312], [-4.614, 4.44, 2.199], [-6.152, 1.776, 2.199], [-1.538, 4.44, 2.199], [-3.076, 1.776, 2.199], [-6.152, 3.552, 2.83], [-1.538, 0.888, 2.83], [-3.076, 3.552, 2.83], [-4.614, 0.888, 2.83], [-6.15, 3.555, 4.724], [-1.538, 0.891, 4.723], [-3.074, 3.55, 4.725], [-4.614, 0.887, 4.725], [-4.609, 4.438, 5.357], [-6.15, 1.779, 5.347], [-1.539, 4.443, 5.346], [-3.079, 1.774, 5.357], [-1.537, 4.445, 7.225], [-6.151, 1.782, 7.226], [-3.083, 1.775, 7.25], [-4.606, 4.44, 7.249], [-1.535, 2.671, 7.86], [-6.155, 5.334, 7.859], [-4.627, 2.662, 7.892], [-3.061, 5.326, 7.892], [-1.541, 2.668, 9.722], [-6.15, 5.332, 9.721], [-4.651, 2.663, 9.807], [-3.04, 5.326, 9.807], [-4.617, 4.468, 10.374], [-3.074, 1.804, 10.374], [-0.059, 1.748, 10.456], [-1.477, 4.411, 10.458], [-2.658, 2.201, 12.636], [-5.019, 4.863, 12.637], [-0.377, 1.415, 12.828], [-1.15, 4.079, 12.831], [-3.613, 3.934, 14.324], [-4.064, 1.271, 14.323], [-5.768, 3.015, 14.363], [-1.908, 0.352, 14.367], [-0.465, 1.317, 16.0], [-4.918, 4.935, 16.064], [-1.057, 3.98, 16.0], [-2.758, 2.271, 16.063], [-5.82, 3.006, 17.734], [-3.574, 3.969, 17.8], [-1.852, 0.343, 17.736], [-4.097, 1.305, 17.802], [-0.5, 1.296, 19.449], [-4.934, 4.921, 19.5], [-1.018, 3.96, 19.453], [-2.736, 2.257, 19.499], [-5.824, 2.993, 21.17], [-3.519, 3.937, 21.232], [-1.843, 0.331, 21.17], [-4.149, 1.274, 21.233]]}, "structure_relaxed_in_r2scan": {"lattice_angstrom": [[0.0, 5.327, 0.0], [-6.152, 0.0, 0.0], [1.545, 0.777, 36.727]], "species": ["Si", "Si", "Ir", "Ir", "Ir", "Ir", "Si", "Si", "C", "C", "C", "C", "Si", "Si", "Si", "Si", "C", "C", "C", "C", "Si", "Si", "Si", "Si", "C", "C", "C", "C", "Si", "Si", "Si", "Si", "C", "C", "C", "C", "Si", "Si", "Si", "Si", "C", "C", "C", "C", "Si", "Si", "Si", "Si", "C", "C", "C", "C", "Si", "Si", "Si", "Si", "C", "C", "C", "C", "Si", "Si", "Si", "Si", "C", "C", "C", "C", "Si", "Si", "Si", "Si", "C", "C", "C", "C", "Si", "Si", "Si", "Si", "Si", "Si", "Ir", "Ir", "Ir", "Ir", "Si", "Si", "Ir", "Si", "Ir", "Si", "Si", "Ir", "Si", "Ir", "Ir", "Si", "Ir", "Si", "Si", "Ir", "Si", "Ir"], "cartesian_positions_angstrom": [[-0.383, 4.131, -13.977], [-4.233, 1.467, -13.977], [-2.566, 3.279, -13.885], [-2.05, 0.616, -13.885], [-4.972, 3.046, -12.439], [-5.796, 0.383, -12.439], [-3.454, 4.986, -12.215], [-1.162, 2.322, -12.215], [-1.534, 2.623, -10.406], [-3.082, 5.287, -10.406], [-4.661, 2.688, -10.355], [-6.107, 0.024, -10.354], [-3.103, 1.764, -9.833], [-1.514, 4.428, -9.833], [-6.147, 1.767, -9.717], [-4.62, 4.43, -9.717], [-3.085, 1.768, -7.911], [-1.531, 4.432, -7.911], [-6.157, 1.775, -7.841], [-4.61, 4.439, -7.84], [-1.546, 0.878, -7.258], [-3.069, 3.541, -7.259], [-6.154, 3.552, -7.236], [-4.613, 0.888, -7.235], [-6.155, 3.55, -5.343], [-1.544, 0.879, -5.356], [-3.07, 3.543, -5.356], [-4.611, 0.886, -5.343], [-4.611, 4.436, -4.728], [-6.155, 1.772, -4.728], [-1.54, 4.436, -4.725], [-3.075, 1.772, -4.725], [-4.614, 4.44, -2.836], [-6.152, 1.776, -2.836], [-1.538, 4.44, -2.836], [-3.076, 1.776, -2.836], [-3.076, 5.327, -2.205], [-4.614, 2.664, -2.205], [0.0, 0.0, -2.205], [-1.538, 2.664, -2.205], [-3.076, 5.327, -0.312], [-4.614, 2.664, -0.312], [0.0, 0.0, -0.312], [-1.538, 2.664, -0.312], [-4.614, 4.44, 0.312], [-6.152, 1.776, 0.312], [-1.538, 4.44, 0.312], [-3.076, 1.776, 0.312], [-4.614, 4.44, 2.199], [-6.152, 1.776, 2.199], [-1.538, 4.44, 2.199], [-3.076, 1.776, 2.199], [-6.152, 3.552, 2.83], [-1.538, 0.888, 2.83], [-3.076, 3.552, 2.83], [-4.614, 0.888, 2.83], [-6.148, 3.551, 4.726], [-1.54, 0.888, 4.726], [-3.075, 3.546, 4.726], [-4.613, 0.882, 4.726], [-4.608, 4.435, 5.358], [-6.149, 1.776, 5.347], [-1.538, 4.44, 5.346], [-3.081, 1.772, 5.358], [-1.535, 4.441, 7.228], [-6.152, 1.777, 7.228], [-3.084, 1.772, 7.256], [-4.602, 4.435, 7.256], [-1.536, 2.668, 7.858], [-6.151, 5.332, 7.858], [-4.63, 2.659, 7.895], [-3.057, 5.323, 7.896], [-1.542, 2.672, 9.725], [-6.143, 5.335, 9.725], [-4.652, 2.663, 9.827], [-3.034, 5.327, 9.827], [-4.614, 4.47, 10.379], [-3.072, 1.806, 10.379], [-0.068, 1.748, 10.448], [-1.466, 4.412, 10.448], [-2.665, 2.186, 12.649], [-5.017, 4.85, 12.65], [-0.353, 1.431, 12.836], [-1.178, 4.094, 12.836], [-3.578, 3.914, 14.33], [-4.103, 1.25, 14.33], [-5.773, 3.036, 14.389], [-1.907, 0.372, 14.39], [-0.459, 1.325, 16.006], [-4.952, 4.93, 16.059], [-1.069, 3.989, 16.006], [-2.728, 2.266, 16.058], [-5.813, 3.029, 17.725], [-3.548, 3.971, 17.724], [-1.865, 0.366, 17.726], [-4.131, 1.307, 17.723], [-0.477, 1.308, 19.432], [-4.935, 4.921, 19.432], [-1.05, 3.972, 19.432], [-2.743, 2.257, 19.431], [-5.806, 3.019, 21.093], [-3.528, 3.952, 21.172], [-1.872, 0.355, 21.093], [-4.15, 1.289, 21.172]]}}], "notes_on_the_results": {"notes": ["the learned potential has this contact's own cell up to 5% from r²SCAN's, so its choice of cells, and the strain energy that the interface energy rests on, are less sure"]}, "run_times": ["structure search with the learned potential PET-MAD, 2 runs (104 to 110 atoms): 831 to 861 s each on 16 vCPUs (AMD EPYC).", "r²SCAN relaxation in our DFT code (104 atoms): 140 s on 16 vCPUs (AMD EPYC).", "r²SCAN single point in our DFT code (104 atoms): 457 s on 16 vCPUs (Intel Xeon)."]}